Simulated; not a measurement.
{"formula": "Ge3N4", "space_group": "P31c", "property": "relaxed structure and formation energy", "method": {"name": "r²SCAN", "program": "dft", "known_error": "On compounds other than oxides and halides in our tests, it missed measured formation enthalpies by 0.06 eV per atom and volumes by 1.6% on average. Its competing phases and elements may have used one too. Put on one zero, their energies agreed within 0.13 meV per atom in nine of ten, but about one magnetic run in fifty ended in another state."}, "notes": ["A learned potential took the relaxation's first steps, and DFT finished it. No distortion of lower symmetry was looked for, except any that an order of spins or orbitals brings, so the crystal may be unstable against one.", "The hull is built from a list of measured and predicted phases of these elements, in the same method. Most of those were relaxed by a learned potential and then loosely by DFT, which in a few left the potential's cell as it was.", "A label such as Ge1 counts that element's sites, in the structure's order.", "The formation energy is relative to diamond Ge and N₂ molecules.", "The gap in r²SCAN is typically 20 to 30% too narrow, by our tests."], "values": {"formation_energy_eV_per_atom": -0.164, "energy_above_hull_meV_per_atom": 0, "cohesive_energy_eV_per_atom": 4.56, "band_gap_eV": 2.77, "gap_is_direct": false, "least_direct_gap_eV": 2.82, "density_g_per_cm3": 5.24, "volume_Å3_per_atom": 12.4, "magnetic_order": "none", "dimensions_of_bonding": 3, "is_polar": true, "nearest_neighbours_Å": {"Ge–N": 1.82}, "neighbours": {"Ge1": "4 N (3 at 1.84 and 1 at 1.85 Å) [GeN₄ tetrahedron, angles 101 to 113°]", "Ge2": "4 N (1 at 1.82, 1 at 1.83 and 2 at 1.84 Å) [GeN₄ tetrahedron, angles 104 to 113°]", "N1": "3 Ge at 1.83 Å", "N2": "3 Ge at 1.84 Å", "N3": "3 Ge (1 at 1.82 and 2 at 1.84 Å)", "N4": "3 Ge (2 at 1.84 and 1 at 1.85 Å)"}, "shortest_distances_of_other_pairs_Å": {"Ge–Ge": 3.09}, "lowest_mixture_of_other_formulas": [{"formula": "N2", "space_group": "Pa-3", "share_of_atoms": 0.571, "formation_energy_eV_per_atom": -0.016, "structure_is_from": "the Materials Project"}, {"formula": "Ge", "share_of_atoms": 0.429}], "energy_above_that_mixture_meV_per_atom": -155}, "measured": ["Measured: density 5.25 g/cm³ (α).", "Measured on Ge3N4 (phase not stated): formation enthalpy -15.1 kcal/mol (298 K).", "Measured on Ge3N4 (phase not stated): formation enthalpy -15.1 kcal/mol, or -0.0935 eV/atom (298 K).", "Measured on Ge3N4 (phase not stated): formation enthalpy -61.9 kJ/mol (298 K)."], "structure": {"cell": {"a": 8.215, "c": 5.94}, "sites": [["Ge", "6c", 0.0823, 0.5115, 0], ["Ge", "6c", 0.0859, 0.8326, 0.2963], ["N", "2a", 0, 0, 0.2972], ["N", "2b", "1/3", "2/3", 0.9391], ["N", "6c", 0.0032, 0.6835, 0.0428], ["N", "6c", 0.0447, 0.3884, 0.2722]], "relaxed_in": "r²SCAN", "before_relaxation": {"source": "a calculated one from the Materials Project", "space_group": "P31c", "cell": {"a": 8.223, "c": 5.946}, "sites": [["Ge", "6c", 0.0824, 0.5114, 0], ["Ge", "6c", 0.0857, 0.8324, 0.2968], ["N", "2a", 0, 0, 0.2975], ["N", "2b", "1/3", "2/3", 0.9386], ["N", "6c", 0.0032, 0.6833, 0.0432], ["N", "6c", 0.0448, 0.3884, 0.2723]]}}, "notes_on_the_results": {"notes": ["Through its 4 N, each Ge shares corners with 8 Ge (Ge–N–Ge 114 to 126°).", "Another structure of this formula, one from the Materials Project in space group P6_3/m, is level with the crystal, and has nearly the same volume.", "The relaxed crystal is itself among the listed phases, one from the Materials Project, and the Materials Project or the COD lists a sample in its space group.", "No moments survive from a start with parallel spins.", "The band gap is indirect, from M to Γ. The least direct gap lies at Γ."]}, "run_times": {"relaxation_and_ground_state": ["r²SCAN single point (28 atoms, 36 k-points, spin-polarised): 33 s on 4 vCPUs (AMD EPYC).", "r²SCAN single point (28 atoms, 175 k-points): 13 s on 16 vCPUs (AMD EPYC).", "r²SCAN relaxation (28 atoms, 36 k-points, 5 steps): 10 s on 16 vCPUs (AMD EPYC).", "r²SCAN single point with band energies, 2 runs (28 atoms, 36 k-points): 14 s (bands at 21 k-points) and 17 s (bands at 44 k-points) on 16 vCPUs (AMD EPYC).", "Together these used 17 vCPU-minutes."]}}